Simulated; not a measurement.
{"formula": "GaPO4", "space_group": "P3_121", "property": "point defect", "of": {"defect": "Mg on Ga's site"}, "method": {"name": "r²SCAN supercell at one k-point, searched from several starting structures in PBEsol, relaxed in VASP, given its energies by single points in our DFT code, corrected for its size, and set against HSE06's band edges", "program": "VASP 6.6.1 for the supercells' structures, with our DFT code for their energies, our DFT code for the band edges and the permittivity, and pydefect 0.10.1 for the correction", "known_error": "Twenty-four acceptors' levels were 0.26 eV from measured ones on average, and mostly too deep, and localised holes were up to 0.8 eV too deep; formation energies were 0.5 eV off for Schottky and Frenkel pairs, nearly all in halides, and a like calculation of neutral oxygen vacancies was 0.8 eV off. All those tests but the oxygen vacancies' had VASP's energies for the supercells, and not our DFT code's. The cells weren't relaxed again in our DFT code, which would usually change the energies only slightly. A capture's relaxation and emission peak are more sensitive to that."}, "notes": ["Charges from +3 to −1 were calculated, in a supercell of 72 atoms whose images lie 9.8 Å apart. There, at one mean-value k-point, away from Γ, VASP relaxed 15 defect structures with PBEsol, and then, with r²SCAN, the best at each charge that the defect held. A relaxation stops, often at its first step in the second functional, once it is predicted to gain under 4 meV more in the first or 8 meV in the second, and that gain is counted. One that runs out of steps may have up to 50 meV left. The size correction (after Kumagai and Oba) uses a static permittivity of 5.5 to 5.6 by axis.", "The remaining notes are on the crystal's structure and ground state.", "The gap in r²SCAN is typically 20 to 30% too narrow, by our tests."], "caution": "Some of these results are doubtful; see the notes after them.", "structure": {"cell": {"a": 4.904, "c": 11.082}, "sites": [["Ga", "3a", 0.4561, 0, "1/3"], ["P", "3b", 0.4559, 0, "5/6"], ["O", "6c", 0.0886, 0.6808, 0.2746], ["O", "6c", 0.1343, 0.7259, 0.7951]], "relaxed_in": "r²SCAN", "starting_structure": "a measured one from the Crystallography Open Database"}, "values": {"host_band_gap_eV": 6.68, "stable_charges": [0, -1], "further_charges_may_be_stable": true, "transition_levels": [{"charges": "0/-1", "above_valence_band_eV": 2.22, "below_conduction_band_eV": 4.46, "kind": "hole localised at the defect"}], "formation_energy_with_fermi_level_at_valence_band_top_eV": {"0": 1.87, "-1": 4.09}, "formation_energy_with_fermi_level_in_mid_gap_eV": 0.75, "growth_for_these_energies": {"favours_the_defect": "most", "chemical_potentials_from_elements_at_0_K_eV": {"Mg": -6.22, "Ga": -4.3}, "in_equilibrium_with": ["O₂ gas at 1000 K and 1 bar", "solid Mg₂P₂O₇ from the Materials Project"]}, "unpaired_electrons": {"0": 1, "-1": 0}, "capture_of_a_carrier": {"charge_before": 0, "captures": "electron", "zero_phonon_line_eV": 4.46, "relaxation_energy_eV": 1.43, "mean_phonon_energy_meV": 87, "huang_rhys_factor": 16.3, "classical_barrier_to_nonradiative_capture_eV": 1.62, "emission_peak_if_radiative_eV": 3.04, "emission_width_at_300_K_eV": 0.86}}, "ground_state": {"method": "r²SCAN", "program": "our DFT code", "energy_above_hull_meV_per_atom": 0, "magnetic_order": "none"}, "notes_on_the_results": {"notes": ["Aligned by the mean electrostatic potential, HSE06's valence-band top lies 0.86 eV below r²SCAN's, and its conduction-band bottom 0.43 eV above r²SCAN's, whose gap is 5.39 eV with the supercell's settings. Unless it is said below, a deep level stays put while those edges move, so its depth changes by that edge's shift.", "The formation energies and levels are from single points in our DFT code with r²SCAN, at the same k-point, on the structures that VASP relaxed: the perfect cell's and the defect's at charges of +2, +1, 0 and −1, and also as the trapped hole distorts it. The elements' energies are our DFT code's too, as the chemical potentials are. The structures, the spins, the orbitals that decide which states count and the relaxation that follows a capture are VASP's. So are r²SCAN's own gap and band edges above, and the energy by which the perfect crystal traps a carrier, which therefore compares only roughly with the energies here.", "At the level (0/−1) the hole is localised on a single O (one with 1 Mg and 1 P neighbours). Its energy is taken from the orbital that it empties, in the distorted cell with that orbital filled, since r²SCAN would spread it out, and moves with the valence-band top from r²SCAN to HSE06. It isn't known whether the defect can turn positive, since no starting structure put a second hole into the first one's distortion.", "At a charge of −1, it has 4 O at 1.91 Å, where Ga had 4 O at 1.82 Å. At a charge of 0 the defect has the localised hole. 76% of its orbital is on one O, with 14% on another O nearby. The first O's bond to P, of 1.49 Å, lengthens by 0.09 Å, and its bond to Mg, of 1.90 Å, lengthens by 0.14 Å.", "At a charge of 0 the defect can capture an electron from the conduction-band bottom, which frees 4.46 eV. The atoms then move, by 2.5 amu^½ Å in mass-weighted distance, and give 1.43 eV to phonons, so the emission peaks at 3.04 eV. Of that relaxation, 0.38 eV is the correction for the cell's size, mostly for the ions' polarisation beyond it. The motion and its forces are only those within the cell. By the forces that set off that motion, the phonons' mean energy is 87 meV, and so the Huang–Rhys factor is 16. That makes the band 0.83 eV wide at half its height in the cold, and 0.86 eV at 300 K. The two states' parabolas cross 1.6 eV up, which is the classical barrier to capture without light. Any error in HSE06's gap passes into these energies. Stiff modes rule the phonons' mean energy, so the Huang–Rhys factor is a lower bound. The electron is taken from its band's edge, though by this method it first traps itself in this crystal, by 0.41 eV, which would lower the zero-phonon line by as much. In our tests in GaN, this method's emission peaks were 0.15 to 0.9 eV too low.", "These further numbers aren't settled. A state at a charge of +1 isn't counted, since this method can't put a further, loosely held hole on the same footing as the trapped first one. If it is counted, then by r²SCAN's own states, at +2, +1, 0 and −1, without the trapped one, (+1/0) lies 0.79 eV above the valence-band top.", "By this method a hole also traps itself in the perfect crystal, by 0.93 eV, so no more than the rest of its depth binds it to the defect.", "O₂ is taken as no richer than at 1000 K and 1 bar, and all else is at 0 K. With the Fermi level less than 2.59 eV below the conduction-band bottom its energy is below zero, so it would form until it had pushed the Fermi level back.", "Only the nearest neighbours are listed, so longer bonds may be left out. HSE06 often makes so wide a gap too narrow, by a few tenths of an eV or, in the widest, by over 2 eV, so levels may lie further from one edge or both than is given, and one just inside the true gap may be missed. The edges' error also passes into the formation energies of charged states, and of those with a shallow or localised carrier."]}, "run_times": {"this_property": ["Our DFT code, r²SCAN single point, 7 runs: from 16 s (18 atoms, 50 k-points) to 1.7 min (72 atoms, 1 k-point, spin-polarised, charged cell) on 4 vCPUs (Intel Xeon), summing to 7.1 min.", "Our DFT code, HSE06 single point with band energies (18 atoms, 36 k-points, bands at 1 k-point): 44 s on 16 vCPUs (AMD EPYC).", "Our DFT code, r²SCAN single point with band energies, 2 runs (18 atoms, 108 k-points): 16 s (bands at 4 k-points) and 31 s (bands at 14 k-points) on 4 vCPUs.", "Our DFT code, r²SCAN DFPT Γ-point phonons, permittivity and Born charges with their ground state (18 atoms, 50 k-points, further k-points of its own for the field's response): 2.3 min on 4 vCPUs (Intel Xeon Platinum 8259CL).", "pydefect, finite-size charge corrections, 25 runs: 2 to 4 s each on 4 vCPUs, summing to 57 s.", "Its runs, timed or not, include those on the perfect crystal, and any on an element, but not those behind its hull of competing phases."]}}